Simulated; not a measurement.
{"formula": "FrGdSe4", "space_group": "P4/nbm", "property": "refractive index and optical absorption", "method": {"name": "r²SCAN+rVV10 by independent particles, moved to HSE06's gap, without excitons, local fields, phonons or spin–orbit coupling", "program": "dft", "known_error": "We have no test on magnets, and in our tests on 54 other crystals with direct gaps over 1.2 eV, it missed the refractive index measured below the gap by 3% on average."}, "notes": ["The onsets share the error of HSE06's gap. In our tests on 150 semiconductors to which it gave 1 to 4 eV, HSE06 missed the measured gap by 0.3 eV on average, and was up to about 1 eV too narrow in ionic ones.", "The remaining notes are on the crystal's structure and ground state.", "Nearly all the compounds of Fr from which the hull is built are copies of like elements' compounds, so a missing competing phase is likelier than usual.", "r²SCAN+rVV10 can choose the wrong magnetic order, or give one to a crystal that really has none."], "caution": "The crystal's structure or ground state is in some doubt; see the notes after the results.", "values": {"refractive_index_at_long_wavelengths": 2.58, "electronic_permittivity": 6.67, "refractive_index_at_589_nm": 2.9, "refractive_index_at_589_nm_by_polarisation": {"across c": 3.11, "along c": 2.43}, "birefringence_at_long_wavelengths": 0.459, "birefringence_at_589_nm": 0.681, "abbe_number": null, "onset_of_direct_absorption_at_1_per_μm_eV": 2.25, "onset_above_band_gap_eV": 0.92, "onset_of_direct_absorption_at_10_per_μm_eV": 2.69, "direct_absorption_at_589_nm_per_μm": 0, "efficiency_of_an_ideal_solar_cell_0.5_μm_thick_by_direct_absorption_percent": 9.2}, "structure": {"origin_choice": 2, "cell": {"a": 6.307, "c": 9.097}, "sites": [["Fr", "2a", 0.25, 0.25, 0], ["Gd", "2b", 0.25, 0.25, 0.5], ["Se", "8m", 0.1155, 0.8845, 0.3111]], "relaxed_in": "r²SCAN+rVV10", "starting_structure": "a guess, made by putting other elements into another crystal's structure, with its cell estimated from like compounds, by learned potentials and a fit to DFT's volumes"}, "ground_state": {"method": "r²SCAN+rVV10", "program": "dft", "energy_above_hull_meV_per_atom": 0, "magnetic_order": "antiferromagnetic"}, "notes_on_the_results": {"notes": ["Every transition is moved up by 0.45 eV, which makes the least direct gap 1.82 eV, as in HSE06. The band gap in HSE06 is 1.33 eV, and without phonons nothing is absorbed between the two.", "The transition across r²SCAN+rVV10's least direct gap, at Γ, is forbidden or nearly so: its Kane energy 2|p|²/m is under 0.01 eV. The first transition at that point whose mean Kane energy is 1 eV or more lies 2.41 eV higher.", "Direct absorption that is under 1 per μm, but can still matter in a thick piece, begins at the least direct gap of 1.82 eV.", "Some polarisation reaches 1 per μm at 2.22 eV, and at 2.48 eV all of them do, a spread of 0.26 eV. By axis, it is first reached at 2.22 eV across c and 2.48 eV along c.", "Up to 9 eV, the mean ε₂, smoothed by 0.1 eV, has peaks of 4.0 at 3.1 eV, 9.1 at 4.2 eV and 6.7 at 6.5 eV.", "The mean index rises by 0.4026 from 656 to 486 nm, for an Abbe number of 4.7, which doesn't count, since the crystal absorbs at or near those wavelengths.", "Sunlight (AM1.5G) offers 35.2 mA/cm² above the band gap of 1.33 eV, of which a film 500 nm thick on a mirror, with no reflection at its front, absorbs 9.9 by direct transitions. With only the radiative loss of a perfect absorber with that gap, a film's efficiency would be 9.2%. With so indirect a gap a real film also absorbs with a phonon's help, as silicon does, and could be far more efficient.", "In a magnet one shift for all transitions is crude, and those within an ion's own shell, which colour many such crystals, are missing. Local fields, which are strong in a molecule or a molecular ion, would lower the index most along its bonds, and can halve the birefringence. r²SCAN+rVV10 misplaces the f levels of Gd, so the transitions from or to them are unreliable.", "The remaining notes are on the crystal's structure and ground state.", "At its size, the gap in r²SCAN+rVV10 is typically 20 to 40% too narrow, by our tests, and can be under half the real one."]}, "run_times": {"this_property": ["HSE06 single point with band energies (12 atoms, 18 k-points, bands at 5 k-points, spin-polarised): 53 s on 32 vCPUs (Intel Xeon).", "PBEsol+U single point (12 atoms, 8 k-points, spin-polarised): 37 s on 4 vCPUs (Intel Xeon).", "HSE06 single point (12 atoms, 18 k-points, spin-polarised): 46 s on 16 vCPUs (Intel Xeon).", "r²SCAN+rVV10 single point with independent-particle optics (12 atoms, 100 k-points, 88 empty bands, k·p interpolation between the k-points, spin-polarised): 49 min on 4 vCPUs (Intel Xeon).", "r²SCAN+rVV10 single point with independent-particle optics (12 atoms, 100 k-points, 1 k-point for the optics, 44 empty bands, spin-polarised): 2.3 min on 16 vCPUs (Intel Xeon).", "Together these used 4.6 vCPU-hours."]}}